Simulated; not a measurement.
{"formula": "Be2TeS", "space_group": "I-42d", "property": "Seebeck coefficient against doping and temperature", "of": {"carriers": "holes"}, "method": {"name": "Boltzmann equation at a constant relaxation time, on HSE06's bands with spin–orbit coupling, as our own script fitted them to its levels and r²SCAN's", "program": "The DFT code and BoltzTraP2 26.3.1", "known_error": "In our only tests with gaps over 1 eV in r²SCAN, on three oxides and TiCoSb, whose gaps reach 2.2 eV, it fell short of all 14 measured coefficients, typically by a third."}, "notes": ["BoltzTraP2 interpolated the bands from 181 k-points that symmetry leaves distinct, and misses further points near the edges by about 1 meV.", "Each mass is that of one parabolic band with as many holes and the same conductivity or Seebeck coefficient.", "The values without an axis are for grains of all orientations side by side.", "While one sign of carrier conducts, the coefficient depends on how the relaxation time changes with energy, and not on its length. The second set of values has scattering in proportion to the density of states, which in doped crystals missed measurements by more, nearly always falling short, and sometimes had the wrong sign.", "Doping only moves the Fermi level in the static crystal's bands, which is crude at 10²¹ per cm³. Phonon drag and polarons are left out, and whether the crystal can be so doped or so heated isn't calculated.", "The remaining notes are on the crystal's structure and ground state.", "The gap in r²SCAN is typically 20 to 30% too narrow, by our tests.", "With spin–orbit coupling a gap in r²SCAN is usually too narrow, so it needn't be nearer the real one than the gap without."], "caution": "Some of these results are doubtful; see the notes after them.", "values": {"net_doping_per_cm3": [1e+18, 1e+19, 1e+20, 1e+21], "seebeck_coefficient_microvolt_per_K": {"300 K": [455, 266, 128, 59], "600 K": [605, 410, 234, 108], "900 K": [692, 495, 305, 147]}, "seebeck_coefficient_with_scattering_by_density_of_states_microvolt_per_K": {"300 K": [365, 178, 48, 24], "600 K": [487, 292, 123, 44], "900 K": [568, 372, 188, 67]}, "seebeck_coefficient_by_axis_microvolt_per_K": {"a": {"300 K": [463, 274, 134, 58], "600 K": [612, 416, 238, 106], "900 K": [693, 495, 305, 142]}, "c": {"300 K": [445, 256, 120, 60], "600 K": [596, 401, 229, 112], "900 K": [691, 494, 306, 155]}}, "conductivity_over_relaxation_time_1e18_per_ohm_m_s": {"300 K": [0.037, 0.36, 3.0, 25], "600 K": [0.03, 0.3, 2.8, 24], "900 K": [0.026, 0.26, 2.6, 23]}, "conductivity_over_relaxation_time_by_axis_1e18_per_ohm_m_s": {"a": {"300 K": [0.031, 0.3, 2.6, 23], "600 K": [0.026, 0.26, 2.5, 22], "900 K": [0.024, 0.23, 2.3, 21]}, "c": {"300 K": [0.051, 0.48, 3.7, 29], "600 K": [0.037, 0.37, 3.4, 29], "900 K": [0.032, 0.32, 3.1, 28]}}, "fermi_level_below_the_valence_band_top_eV": {"300 K": [-0.07, 0.0, 0.09, 0.27], "600 K": [-0.21, -0.09, 0.04, 0.25], "900 K": [-0.39, -0.21, -0.02, 0.22]}, "conductivity_mass_in_electron_masses": {"300 K": [0.76, 0.78, 0.94, 1.1], "600 K": [0.94, 0.95, 1.0, 1.1], "900 K": [1.1, 1.1, 1.1, 1.2]}, "seebeck_mass_in_electron_masses": {"300 K": [0.74, 0.78, 1.1, 2.0], "600 K": [1.2, 1.2, 1.4, 2.0], "900 K": [1.6, 1.6, 1.6, 2.0]}, "highest_power_factor_over_relaxation_time_1e10_W_per_m_K2_s": {"300 K": 8.9, "600 K": 29, "900 K": 50}, "doping_at_that_power_factor_per_cm3": {"300 K": 9e+20, "600 K": 1e+21, "900 K": 1e+21}, "seebeck_coefficient_at_that_power_factor_microvolt_per_K": {"300 K": 64, "600 K": 108, "900 K": 147}, "with_a_coefficient_of_at_least_100_microvolt_per_K": {"highest_power_factor_over_relaxation_time_1e10_W_per_m_K2_s": {"300 K": 6.4}, "doping_at_that_power_factor_per_cm3": {"300 K": 2e+20}, "seebeck_coefficient_at_that_power_factor_microvolt_per_K": {"300 K": 100}}, "gap_of_these_bands_eV": 2.85}, "structure": {"cell": {"a": 5.266, "c": 10.492}, "sites": [["Be", "8d", 0.2965, 0.25, 0.125], ["Te", "4a", 0, 0, 0], ["S", "4b", 0, 0, 0.5]], "relaxed_in": "r²SCAN", "starting_structure": "a calculated one from the Alexandria database"}, "ground_state": {"method": "r²SCAN", "program": "dft", "energy_above_hull_meV_per_atom": 72, "magnetic_order": "none"}, "notes_on_the_results": {"notes": ["The bands are r²SCAN's, corrected by a fit to HSE06's own levels at 56 k-points. Near the edges the fit misses a point that is left out of it by about 1 meV, on average.", "The bands have a gap of 2.85 eV, against a gap of 2.50 eV in r²SCAN with spin–orbit coupling.", "Within 0.3 eV of their top, the valence bands have maxima at Γ (one valley) and at Γ (one valley, 0.16 eV lower).", "The highest power factor is sought among the dopings of 10¹⁷ to 10²¹ per cm³ that give the coefficient the carriers' own sign, and leave the Fermi level within 0.5 eV of the gap. At 600 and 900 K it is still rising at one of those limits. At 300 K its coefficient is under 100 μV/K in size, so the carriers' own conduction of heat would leave a poor thermoelectric."]}, "run_times": {"this_property": ["r²SCAN+SOC single point with band energies, 3 runs (8 atoms, 75 k-points): from 7 s (bands at 30 k-points) to 14 s (bands at 91 k-points) on 16 vCPUs (AMD EPYC), summing to 32 s.", "r²SCAN+SOC single point with band energies, 2 runs (8 atoms, 75 k-points): 9 s (bands at 3 k-points) and 10 s (bands at 8 k-points) on 4 vCPUs (AMD EPYC).", "Gaussian-process model of a hybrid's correction to the bands, 3 runs: 1 to 2 s each on 4 vCPUs (AMD EPYC), summing to 5 s.", "HSE06+SOC single point with band energies, 2 runs (8 atoms, 32 k-points, light settings): 88 s (bands at 28 k-points) and 1.7 min (bands at 20 k-points) on 16 vCPUs.", "BoltzTraP2, band interpolation and Boltzmann transport (8 atoms, 14 bands, 181 irreducible k-points): 14 s on 4 vCPUs (AMD EPYC).", "BoltzTraP2, band interpolation and search for valleys (8 atoms, 14 bands, 181 irreducible k-points): 14 s on 4 vCPUs (AMD EPYC).", "Together these used 63 vCPU-minutes."]}}